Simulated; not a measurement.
{"formula": "NaLi3Si6", "space_group": "Pnma", "property": "elastic stiffness", "method": {"name": "r²SCAN, from the stresses under strains of about 1% with the atoms relaxed, at 0 K", "program": "dft", "known_error": "In our tests of r²SCAN on semiconductors and insulators without moments, the bulk modulus was typically 6% from the measured one (167 crystals), and the shear modulus 4%, mostly too high (57). The strained cells have tetrahedra with Blöchl's correction."}, "notes": ["The constants are the independent ones, in Voigt's notation, with x along a and y in the plane of a and b.", "The first three moduli are a polycrystal's, as Hill's means of Reuss's and Voigt's bounds, and they give the sound speeds and the Debye temperature. The hydrostatic bulk modulus is a single crystal's, in the limit of zero pressure. The minimum conductivity is Cahill's estimate of what vibrations alone would carry in the same solid fully disordered, at high temperature, and isn't the crystal's.", "An elastically stable crystal can still have unstable vibrations."], "caution": "The crystal's structure or ground state is in some doubt; see the notes after the results.", "structure": {"cell": {"a": 17.921, "b": 3.793, "c": 10.296}, "sites": [["Na", "4c", 0.0762, 0.25, 0.2494], ["Li", "4c", 0.028, 0.25, 0.5915], ["Li", "4c", 0.1873, 0.25, 0.9365], ["Li", "4c", 0.4323, 0.25, 0.5145], ["Si", "4c", 0.0547, 0.25, 0.8334], ["Si", "4c", 0.1959, 0.25, 0.4758], ["Si", "4c", 0.2488, 0.25, 0.2576], ["Si", "4c", 0.2944, 0.25, 0.64], ["Si", "4c", 0.3822, 0.25, 0.0039], ["Si", "4c", 0.3829, 0.25, 0.2416]], "relaxed_in": "r²SCAN", "starting_structure": "a calculated one from the Materials Project"}, "values": {"bulk_modulus_GPa": 53.6, "shear_modulus_GPa": 43.7, "young_modulus_GPa": 103, "poisson_ratio": 0.18, "elastically_stable": true, "elastic_constants_GPa": {"C11": 95.7, "C12": 25.6, "C13": 19.7, "C22": 143, "C23": 25.7, "C33": 110, "C44": 43.5, "C55": 47.5, "C66": 37.2}, "density_g_per_cm3": 2.02, "hydrostatic_bulk_modulus_GPa": 52.8, "bulk_modulus_bounds_GPa": [52.8, 54.5], "shear_modulus_bounds_GPa": [43.3, 44.1], "universal_anisotropy_index": 0.12, "bulk_over_shear_modulus": 1.23, "young_moduli_along_x_y_z_GPa": [88.9, 132, 103], "linear_compressibilities_along_x_y_z_per_TPa": [7.9, 4.38, 6.67], "longitudinal_sound_speed_km_per_s": 7.45, "transverse_sound_speed_km_per_s": 4.66, "mean_sound_speed_km_per_s": 5.13, "debye_temperature_K": 589, "minimum_lattice_thermal_conductivity_W_per_m_K": 1.4}, "ground_state": {"method": "r²SCAN", "program": "dft", "energy_above_hull_meV_per_atom": 0, "magnetic_order": "none"}, "notes_on_the_results": {"notes": ["The remaining notes are on the crystal's structure and ground state.", "In r²SCAN, a gap as narrow as this crystal's is often half the real one, or less."]}, "run_times": {"this_property": ["r²SCAN relaxation in a fixed cell for the elastic constants, 6 runs (40 atoms, 504 k-points): from 86 s (5 steps) to 2.6 min (6 steps) on 16 vCPUs (AMD EPYC), summing to 11 min."]}}